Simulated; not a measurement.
{"formula": "RbCu2Br3", "space_group": "Cmcm", "property": "refractive index and optical absorption", "method": {"name": "r²SCAN+rVV10 by independent particles, moved to HSE06's gap, without excitons, local fields, phonons or spin–orbit coupling", "program": "dft", "known_error": "In our tests on 54 crystals with direct gaps over 1.2 eV, it missed the refractive index measured below the gap by 3% on average, while Abbe numbers were about a quarter too high, and absorption near the edge was often only half the measured."}, "notes": ["The onsets share the error of HSE06's gap. In our tests on 80 compounds of Cu or Ag, HSE06 missed the measured gap by 0.35 eV on average, and was usually too narrow.", "The remaining notes are on the crystal's structure and ground state.", "r²SCAN binds monovalent Cu in halides too weakly against divalent Cu and the metal, by 0.3 to 0.5 eV for each Cu atom in our tests against measurement. So it makes the real CuCl, CuBr and CuI unstable, and halides with less Cu too stable.", "r²SCAN+rVV10 puts Cu's and Ag's filled d levels too high, so such a compound's gap is typically 1 to 2 eV too narrow, and can close."], "structure": {"cell": {"a": 10.051, "b": 12.448, "c": 5.197}, "sites": [["Rb", "4c", 0, 0.1964, 0.25], ["Cu", "8e", 0.3294, 0, 0], ["Br", "4c", 0, 0.6115, 0.25], ["Br", "8g", 0.2089, 0.8691, 0.25]], "relaxed_in": "r²SCAN+rVV10", "starting_structure": "a calculated one from the Materials Project"}, "values": {"refractive_index_at_long_wavelengths": 1.88, "electronic_permittivity": 3.55, "refractive_index_at_589_nm": 1.93, "refractive_index_at_589_nm_by_polarisation": {"along a": 1.94, "along b": 1.93, "along c": 1.93}, "birefringence_at_long_wavelengths": 0.008, "birefringence_at_589_nm": 0.01, "abbe_number": 26, "onset_of_direct_absorption_at_1_per_μm_eV": 3.61, "onset_above_band_gap_eV": 0.21, "onset_of_direct_absorption_at_10_per_μm_eV": 4.77, "direct_absorption_at_589_nm_per_μm": 0, "efficiency_of_an_ideal_solar_cell_0.5_μm_thick_by_direct_absorption_percent": 1.0}, "ground_state": {"method": "r²SCAN+rVV10", "program": "dft", "energy_above_hull_meV_per_atom": 5, "magnetic_order": "none"}, "notes_on_the_results": {"notes": ["Every transition is moved up by 1.28 eV, which makes the least direct gap 3.40 eV, as in HSE06. That is also its band gap.", "The transition across r²SCAN+rVV10's least direct gap, at Γ, is weak: its Kane energy 2|p|²/m is 0.44 eV, as a mean over polarisations (0.00 along a, 0.00 along b and 1.3 along c). The first transition at that point whose mean Kane energy is 1 eV or more lies 2.80 eV higher.", "Some polarisation reaches 1 per μm at 3.45 eV, and at 3.82 eV all of them do, a spread of 0.37 eV. By axis, it is first reached at 3.61 eV along a, 3.82 eV along b and 3.45 eV along c.", "Up to 10 eV, the mean ε₂, smoothed, has peaks of 2.1 at 5.4 eV and 5.8 at 9.2 eV."]}, "run_times": {"this_property": ["HSE06 single point with band energies (12 atoms, 45 k-points, bands at 6 k-points): 24 s on 16 vCPUs (AMD EPYC).", "r²SCAN+rVV10 single point with independent-particle optics, 2 runs (12 atoms, 54 k-points): 22 s (1 k-point for the optics, 22 empty bands) and 5.4 min (59 empty bands) on 4 vCPUs (AMD EPYC).", "Together these used 29 vCPU-minutes."]}}